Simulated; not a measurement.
{"formula": "ZrMnSi2", "space_group": "Pbam", "property": "vacancy", "of": {"defect": "Zr vacancy", "site": ["Zr", "4g", 0.1674, 0.1795, 0], "charge": 0}, "method": {"name": "r²SCAN supercell, relaxed in a fixed cell", "program": "dft", "known_error": "In 25 pure metals the vacancy's energy was 0.3 eV from the measured one on average and up to 1.1 eV off; no alloy or metallic compound was checked, and of magnetic compounds only two oxides, whose O vacancies were 0.3 and 0.9 eV too high."}, "notes": ["It is in an antiferromagnetic supercell of 96 atoms that repeats every 9.1 Å.", "In the compound the chemical potential of Zr is at most its element's, and wherever it is lower, the vacancy costs less by as much.", "An element's sites are numbered in the order in which the structure lists them.", "The remaining notes are on the crystal's structure and ground state.", "r²SCAN can give a metal moments that are too large, or that the real one lacks, and can choose the wrong order."], "caution": "The crystal's structure or ground state is in some doubt; see the notes after the results.", "values": {"formation_energy_with_its_atom_put_in_its_element_eV": 3.77, "the_same_with_no_atom_moved_eV": 4.0, "element_as": "ω-Zr (space group P6/mmm, lower in r²SCAN than its usual form)", "change_of_net_moment_muB": 0.0}, "structure": {"cell": {"a": 9.148, "b": 9.911, "c": 7.875}, "sites": [["Zr", "4g", 0.1674, 0.1795, 0], ["Zr", "8i", 0.1736, 0.4525, 0.2468], ["Mn", "4e", 0, 0, 0.2428], ["Mn", "8i", 0.0859, 0.7505, 0.2532], ["Si", "4g", 0.0395, 0.6179, 0], ["Si", "4g", 0.125, 0.8932, 0], ["Si", "4h", 0.0361, 0.6168, 0.5], ["Si", "4h", 0.1054, 0.9049, 0.5], ["Si", "8i", 0.1619, 0.1799, 0.3505]], "relaxed_in": "r²SCAN", "starting_structure": "a calculated one from the Materials Project"}, "ground_state": {"method": "r²SCAN", "program": "dft", "energy_above_hull_meV_per_atom": 8, "magnetic_order": "antiferromagnetic"}, "notes_on_the_results": {"notes": ["Of the sites that DFT relaxed, the cheapest is Zr1.", "Relaxing moves the nearest atoms: 7 Si by up to 0.13 Å inwards; 6 Mn by 0.01 Å outwards on average.", "A learned potential (PET-OMat) gave DFT its first guesses, and found no other low minimum by pushing the atoms around this vacancy. Also relaxed: another Zr1, 0.02 eV higher (its largest move is Si's 0.14 Å); Zr2, 0.24 eV higher (its largest move is Si's 0.16 Å); another Zr2, 0.26 eV higher (its largest move is Si's 0.21 Å). Part of that comparison is only on the relaxation's coarser k-points.", "The remaining notes are on the crystal's structure and ground state.", "In its magnetic order, a distortion shifts atoms by up to 0.02 Å, which is averaged out in the structure that is given."]}, "run_times": {"this_property": ["The learned potential PET-OMat, relaxations of a supercell with a vacancy (95 atoms, 4 defect positions): 49 s on 16 vCPUs (AMD EPYC).", "r²SCAN relaxation in a fixed cell, 5 runs (16 k-points, spin-polarised): from 2.9 min (96 atoms, 4 steps) to 3.7 min (95 atoms, 5 steps) on 16 vCPUs (AMD EPYC), summing to 17 min.", "r²SCAN single point, 6 runs (spin-polarised): from 75 s (96 atoms, 16 k-points) to 6.2 min (96 atoms, 120 k-points) on 16 vCPUs (AMD EPYC), summing to 17 min.", "r²SCAN single point, 2 runs (95 atoms, 120 k-points, spin-polarised): 7.7 to 20 min each on 32 vCPUs.", "Together these used 24 vCPU-hours.", "Its runs, timed or not, include those on the perfect crystal, but not any shared ones behind its element's energy."]}}